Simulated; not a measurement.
{"formula": "AgNb3O8", "space_group": "Ibam", "property": "band gap", "method": {"name": "HSE06, without phonons or spin–orbit coupling, but for the values that name the coupling", "program": "dft", "known_error": "In our tests on 25 oxides of early transition metals to which it gave 2 to 4 eV, HSE06 missed the measured gap, mostly an edge of absorption, by 0.4 eV on average, and was usually too wide."}, "notes": ["HSE06's band edges were sought on its k-mesh, at points where the ground state's bands lie at or near their edges, and where its own levels pointed to a narrower gap. So a place that symmetry doesn't fix is usually taken from those bands, and is only rough.", "Coordinates of k are in the reciprocal axes of the conventional cell.", "The remaining notes are on the crystal's structure and ground state.", "The measured crystal that matches it was made under high pressure, and may be only metastable at normal pressure.", "A real form can lie above another if it is made at high pressure or temperature. DFT can also misrank two forms, as r²SCAN puts rutile above anatase, and hcp Co above bcc."], "values": {"band_gap_eV": 3.04, "gap_type": "direct", "valence_top_at": "near k = (0, 1, 0.17)", "conduction_bottom_at": "near k = (0, 1, 0.17)", "least_direct_gap_eV": 3.04, "band_gap_with_spin_orbit_eV": 3.0}, "structure": {"cell": {"a": 7.399, "b": 10.355, "c": 7.049}, "sites": [["Ag", "4a", 0, 0, 0.25], ["Nb", "4b", 0.5, 0, 0.25], ["Nb", "8j", 0.245, 0.2338, 0], ["O", "8j", 0.0125, 0.1682, 0], ["O", "8j", 0.1094, 0.5746, 0], ["O", "16k", 0.1925, 0.3581, 0.1994]], "relaxed_in": "r²SCAN", "starting_structure": "a measured one from the Crystallography Open Database"}, "ground_state": {"method": "r²SCAN", "program": "dft", "energy_above_hull_meV_per_atom": 9, "band_gap_eV": 1.9, "magnetic_order": "none"}, "notes_on_the_results": {"notes": ["The valence bands are as high at the zone-boundary point k = (0, 1, 0), to within 0.01 eV.", "The gap with spin–orbit coupling is HSE06's, less the 0.04 eV that the coupling takes from the gap in r²SCAN on this structure.", "The remaining notes are on the crystal's structure and ground state.", "The crystal lies 9 meV per atom above another structure of this formula, one built by analogy with a form of AgTa₃O₈, in space group P2_1/c."]}, "run_times": {"this_property": ["HSE06 single point with band energies (24 atoms, 45 k-points, bands at 2 k-points): 1.8 min on 16 vCPUs (AMD EPYC).", "r²SCAN+SOC single point with band energies (24 atoms, 45 k-points, with a search for the band edges): 3.0 min on 16 vCPUs (AMD EPYC).", "Together these used 77 vCPU-minutes.", "Of these, the runs added for a study of the band edges with spin–orbit coupling used 49 vCPU-minutes."]}}